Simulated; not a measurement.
{"subject": "Diffusion of one Pb adatom on monolayer h-BN", "series": ["Adatoms on monolayer h-BN, in which the adatom changes", "Pb adatoms on free-standing monolayers, in which the monolayer changes"], "substrate": "The cell has B₂₅N₂₅ and one adatom, in 12.50 × 12.50 Å at 60°, and is 15.5 Å high. The sheet is free-standing, with no atom held, and its unstrained r²SCAN+rVV10 lattice constant is 2.499 Å. The clean slab was relaxed in each semilocal method, also from one random shake, which found nothing lower by over 0.02 eV.", "method": {"r²SCAN+rVV10": "Plane-wave PAW in the DFT code, with a cutoff of 510 eV (the middle of a smooth one), 2 × 2 k-points centred on Γ, Gaussian smearing of 0.01 eV extrapolated to zero, and a dipole correction. Spin is collinear, with a free moment. Each site and saddle is converged to 0.03 eV/Å on DFT's own forces, and each saddle's DFT curvature along its path is negative or nearly zero, unless a doubt says otherwise. Forces had an SCF tolerance of 1e-6 eV an atom, which is looser than the default. Each energy had the default, and the program's search for lower electronic states.", "rev-vdW-DF2": "Converged in the same way at its own lattice constant (+0.4%), with a cutoff of 510 eV. r²SCAN+rVV10's points didn't give its barriers, so it had a search of its own, from those paths.", "PBEsol": "Converged in the same way at its own lattice constant (+0.2%), with a cutoff of 510 eV. Its points began at r²SCAN+rVV10's, and it had no search of its own for other sites or paths.", "HSE06+D3(BJ)": "Single points on r²SCAN+rVV10's structures, at 510 eV, with the search for lower electronic states. D3 has its published weights, under which its coefficients can jump along a path, so the barriers are HSE06's without it. Only each route's highest saddle was repeated.", "search": "The learned potential PET-MAD-S v1.6.0 and then PET-OMAD-S v1.0.0, corrected to this case's 50 r²SCAN+rVV10 points, proposed the structures. From 6 unlike places it found 3 sites and traced 3 paths between sites. Exchange with the surface's atoms isn't covered. Every energy here is DFT's, but which sites a saddle joins, and the stability of each point in other directions, rest on that corrected potential.", "left_out": "The energies have no zero-point or thermal part, and no spin–orbit coupling. The cell is neutral, and the surface has no defects but those named."}, "known_errors": ["Against 87 measured barriers on flat faces, mostly of metals, r²SCAN+rVV10's median error is 26% (0.08 eV), more often too high than too low, which misses our mark of 20%. Between cases that share an adatom or a substrate and differ by over 0.1 eV, it has the right order in 169 of 186 pairs, with a mean error of 47% of the mean difference. The measurements have errors too, and those of different laboratories sometimes differ severalfold. Only 9 of them aren't on metals (Ge(001), Si(001), TiO2(110), graphene), and there the median error is 31% (0.09 eV), or 26% in PBEsol.", "Against 26 measured adsorption energies of metal atoms, nearly all on metals, r²SCAN+rVV10's median error is 26% (0.53 eV; always guessing the measured median gives 15%), and it binds too strongly in 21. That misses our mark of 10%.", "A harder search from other starts, begun on another potential, was made for 10 random cases of this sort. It changed 1 of 8 barriers by over 0.03 eV (+0.03 eV), and 1 more had a value in only one of the searches. Rearranged structures are only met by chance, and it met one over 0.1 eV below the usual search's lowest in none of those cases. In one its lowest site was 0.4 eV (15%) higher.", "In 5 random cases on sheets, a wider cell changed barriers by a mean of 0.01 eV (2% of their mean size) and at most 0.02 eV, and adsorption energies by a mean of 0.03 eV (1% of their mean size) and at most 0.08 eV. In 1 case the larger cell gave no barrier."], "meanings": "An adsorption energy is from the clean slab and the free atom, and is negative where the atom binds. A barrier for hopping is the highest saddle on the lowest route that was found from the adatom's lowest site to a copy of it, less that site's energy. A structure counts as rearranged, and not as a site, if an atom of the slab has left its place, or if the adatom lies over 2 Å below where it would touch the slab from above (by covalent radii).", "doubts": ["Some of these results are doubtful; see the notes after them."], "energies_eV": {"barrier for hopping, in the easiest direction": {"r²SCAN+rVV10": 0.159, "rev-vdW-DF2": 0.165, "PBEsol": 0.217, "HSE06": 0.134}, "adsorption energy": {"r²SCAN+rVV10": -0.527, "rev-vdW-DF2": -0.489, "PBEsol": -0.429, "HSE06+D3(BJ)": -0.566}}, "agreement_between_methods": ["The barrier for hopping spans 0.083 eV among these 4 methods, or 49% of their mean size.", "The adsorption energy spans 0.137 eV among these 4 methods, or 27% of their mean size.", "They agree on the sign of each energy that more than one of them gives."], "rates_per_second": {"about": "At 25, 100, 250 and 400 °C, for crossing one copy of that saddle from the site that its barrier counts from, by transition-state theory with no tunnelling or recrossing. Every method takes r²SCAN+rVV10's prefactors, which treat the adatom alone, on a held slab, as a quantum harmonic oscillator. The prefactors haven't been checked against measurements, and an error of 0.1 eV in a barrier changes a rate 49-fold at 25 °C and 5.6-fold at 400 °C.", "hopping, in the easiest direction": {"prefactor": "1.7e12, 1.7e12, 1.7e12, 1.7e12 (from vibrations of 0.7, 0.7 and 1.6 THz at the site, and 0.4 and 1.2 THz across the saddle)", "note": "The barrier is under 3 kT from 250 °C in HSE06, and from 400 °C in r²SCAN+rVV10 and rev-vdW-DF2. The motion is then no longer by separate hops, and the rate is only a scale.", "r²SCAN+rVV10": "3.5e9, 1.2e10, 4.9e10, 1.1e11", "rev-vdW-DF2": "2.7e9, 9.9e9, 4.3e10, 9.8e10", "PBEsol": "3.6e8, 2.0e9, 1.4e10, 4.0e10", "HSE06": "9.1e9, 2.6e10, 8.6e10, 1.7e11", "fastest_over_slowest": "25, 13, 6.3, 4.2"}}, "routes_in_r²SCAN+rVV10": {"barrier for hopping, in the easiest direction": "Routes of this height span the whole plane. On the corrected potential one of them has 1 move, of 2.5 Å, and advances by (1.2, -2.2) Å."}, "sites_and_saddles_in_r²SCAN+rVV10": {"lowest site": {"place": "the site above N", "nearest_neighbours_A": "1 N at 2.76, 2 B at 3.20, 1 B at 3.21", "height_over_the_clean_slab's_outermost_atom_A": 2.91, "most_displaced_atom_of_the_slab": "N, by 0.15 Å", "adatom's_Bader_charge_e": 0.03, "adatom's_Hirshfeld_moment_muB": 1.7, "cell's_moment_muB": 2.0, "highest_filled_and_lowest_empty_level_at_the_sampled_k_points_from_the_vacuum_eV": {"r²SCAN+rVV10": [-3.95, -2.53], "HSE06+D3(BJ)": [-4.12, -2.28]}, "atoms_around_the_adatom_A": "Pb 0.00 0.00 0.00; N 0.01 0.00 -2.76; B -1.25 -0.73 -2.85; B 0.01 1.45 -2.85; B 1.27 -0.73 -2.85; N -2.49 0.00 -2.91; N -1.24 2.16 -2.91; N -1.24 -2.17 -2.91; N 1.26 2.16 -2.91; N 1.26 -2.17 -2.91; N 2.51 0.00 -2.91; B -2.49 1.44 -2.91; B 0.01 -2.89 -2.91; B 2.51 1.44 -2.91"}, "saddle of the hop": {"energy_over_the_lowest_site_eV": 0.159, "place": "0.6 Å from a hexagon's centre", "nearest_neighbours_A": "1 B at 3.19, 2 N at 3.29, 2 B at 3.56", "height_over_the_clean_slab's_outermost_atom_A": 3.05, "most_displaced_atom_of_the_slab": "N, by 0.05 Å", "adatom's_Bader_charge_e": 0.03, "adatom's_Hirshfeld_moment_muB": 1.77, "cell's_moment_muB": 2.0, "highest_filled_and_lowest_empty_level_at_the_sampled_k_points_from_the_vacuum_eV": {"r²SCAN+rVV10": [-3.91, -3.13], "HSE06+D3(BJ)": [-4.09, -2.85]}, "adatom's_rough_share_of_the_motion_along_the_path": 0.8, "atoms_around_the_adatom_A": "Pb 0.00 0.00 0.00; B -0.73 0.42 -3.08; N -0.72 -1.02 -3.05; N 0.52 1.14 -3.05; B 0.53 -1.75 -3.06; B 1.78 0.42 -3.06; N 1.78 -1.03 -3.08; N -1.98 1.14 -3.10; B 0.52 2.59 -3.04; B -1.98 -1.75 -3.04"}}, "in_the_other_searches": {"rev-vdW-DF2": {"lowest site": {"place": "the site above N", "nearest_neighbours_A": "1 N at 2.77, 3 B at 3.21", "size_of_the_adatom's_moment_muB": 1.67}, "saddle of the easiest hop": {"place": "0.6 Å from a hexagon's centre", "nearest_neighbours_A": "1 B at 3.22, 2 N at 3.31, 2 B at 3.57", "size_of_the_adatom's_moment_muB": 1.76}}}, "clean_surface": {"band_edges_on_a_Γ_centred_3x3_mesh_from_the_vacuum_eV": {"r²SCAN+rVV10": [-6.04, -0.84], "HSE06+D3(BJ)": [-6.57, -0.9]}, "the_same_at_the_k_points_of_the_adatom's_runs,_which_can_miss_the_edges": {"r²SCAN+rVV10": [-6.23, -0.84], "HSE06+D3(BJ)": [-6.77, -0.9]}}, "free_atom": {"moment_muB": {"r²SCAN+rVV10": 2.0, "rev-vdW-DF2": 2.0, "PBEsol": 2.0, "HSE06+D3(BJ)": 2.0}, "has_fractional_occupations_in": ["rev-vdW-DF2", "PBEsol"]}, "notes_on_the_results": {"doubts": ["The search in rev-vdW-DF2 ended with a site or path that DFT hadn't converged and that might change a barrier."]}, "run_times": ["r²SCAN+rVV10 scan of a sheet's lattice constant in the DFT code (2 atoms): 7 s on 8 vCPUs (AMD EPYC).", "r²SCAN+rVV10 relaxation of a clean slab (50 atoms): 38 s on 16 vCPUs (AMD EPYC).", "search for sites and paths on the learned potential PET-MAD-S v1.6.0 (51 atoms): 53 s on 8 vCPUs (AMD EPYC).", "r²SCAN+rVV10 single points that steer the search in the DFT code, 6 runs (51 atoms): 10 to 22 s each on one H100.", "search for sites and paths on the learned potential PET-OMAD-S v1.0.0, corrected to the DFT points so far, 17 runs (51 atoms): 84 to 367 s each on 8 vCPUs (AMD EPYC, Intel Xeon).", "r²SCAN+rVV10 points that settle a minimum, and its search for lower states, in the DFT code (51 atoms): 37 s on one H100.", "r²SCAN+rVV10 points that settle a saddle, and its search for lower states, in the DFT code, 4 runs (51 atoms): 50 to 144 s each on one H100.", "r²SCAN+rVV10 single point of a clean slab, with the search for lower states, in the DFT code (50 atoms): 35 s on 16 vCPUs (AMD EPYC).", "r²SCAN+rVV10 states of a free atom in the DFT code (1 atoms): 174 s on 8 vCPUs (AMD EPYC).", "r²SCAN+rVV10 single point of a clean slab, for its band edges, in the DFT code (50 atoms): 6 s on one H200.", "r²SCAN+rVV10 single points for the adatom's vibrations in the DFT code, 2 runs (51 atoms): 18 to 26 s each on one H100.", "rev-vdW-DF2 scan of a sheet's lattice constant in the DFT code (2 atoms): 8 s on 8 vCPUs (AMD EPYC).", "rev-vdW-DF2 relaxation of a clean slab, 2 runs (50 atoms): 7 to 60 s each on 16 vCPUs (AMD EPYC).", "rev-vdW-DF2 single point of a clean slab, with the search for lower states, in the DFT code (50 atoms): 23 s on 16 vCPUs (AMD EPYC).", "rev-vdW-DF2 states of a free atom in the DFT code (1 atoms): 73 s on 8 vCPUs (AMD EPYC).", "rev-vdW-DF2 points that settle a minimum, and its search for lower states, in the DFT code, 4 runs (51 atoms): 36 to 72 s each on one H100.", "rev-vdW-DF2 points that settle a saddle, and its search for lower states, in the DFT code, 14 runs (51 atoms): 33 to 155 s each on one H100.", "rev-vdW-DF2 single points that steer the search in the DFT code, 2 runs (51 atoms): 13 to 16 s each on one H100.", "PBEsol scan of a sheet's lattice constant in the DFT code (2 atoms): 7 s on 8 vCPUs (AMD EPYC).", "PBEsol relaxation of a clean slab, 2 runs (50 atoms): 7 to 28 s each on 16 vCPUs (AMD EPYC).", "PBEsol single point of a clean slab, with the search for lower states, in the DFT code (50 atoms): 20 s on 16 vCPUs (AMD EPYC).", "PBEsol states of a free atom in the DFT code (1 atoms): 90 s on 8 vCPUs (AMD EPYC).", "PBEsol points that settle a minimum, and its search for lower states, in the DFT code (51 atoms): 27 s on one H100.", "PBEsol points that settle a saddle, and its search for lower states, in the DFT code (51 atoms): 91 s on one H100.", "HSE06+D3(BJ) single point of a clean slab, with the search for lower states, in the DFT code (50 atoms): 27 s on one H200.", "HSE06+D3(BJ) states of a free atom in the DFT code (1 atoms): 177 s on 8 vCPUs (AMD EPYC).", "HSE06+D3(BJ) single point of a clean slab, for its band edges, in the DFT code (50 atoms): 14 s on one H200.", "HSE06+D3(BJ) single points, with the search for lower states, in the DFT code (51 atoms): 43 s on one H100."]}